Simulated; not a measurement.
{"formula": "MnAg2Au9", "space_group": "P4/mmm", "property": "electric field gradients and quadrupole couplings", "method": {"name": "r²SCAN", "program": "dft", "known_error": "These runs use the DFT code's usual PAW data, as the ground state did."}, "notes": ["The gradients are for atoms at rest. Vzz is the tensor's principal value of largest size. A coupling is the size of eQVzz/h, for the isotope's tabulated quadrupole moment Q (Stone, IAEA, INDC(NDS)-0833, 2021). A site's number counts its element's sites in the structure's order.", "Spin–orbit coupling is left out, which can move the gradients at and beside Au. In our tests it moved some heavy elements' by next to nothing, and Bi's in Bi₂Se₃ by over half.", "The remaining notes are on the crystal's structure and ground state.", "r²SCAN can give a metal moments that are too large, or that the real one lacks, and can choose the wrong order."], "caution": "Some of these results are doubtful; see the notes after them.", "values": {"sites": {"Mn": {"Vzz_1e21_V_per_m2": null}, "Ag": {"Vzz_1e21_V_per_m2": null}, "Au1": {"Vzz_1e21_V_per_m2": -6.52, "asymmetry": 0.06, "Vzz_axis": "along c", "isotope": "197Au", "quadrupole_coupling_size_MHz": 86.2, "highest_NQR_line_MHz": 43.1}, "Au2": {"Vzz_1e21_V_per_m2": -4.29, "asymmetry": 0.01, "Vzz_axis": "at right angles to c", "isotope": "197Au", "quadrupole_coupling_size_MHz": 56.7, "highest_NQR_line_MHz": 28.3}, "Au3": {"Vzz_1e21_V_per_m2": -3.33, "asymmetry": 0.2, "Vzz_axis": "along c", "isotope": "197Au", "quadrupole_coupling_size_MHz": 44.0, "highest_NQR_line_MHz": 22.2}, "Au4": {"Vzz_1e21_V_per_m2": -5.82, "asymmetry": 0.28, "Vzz_axis": "at right angles to c", "isotope": "197Au", "quadrupole_coupling_size_MHz": 76.9, "highest_NQR_line_MHz": 38.9}}}, "structure": {"cell": {"a": 4.121, "c": 12.221}, "sites": [["Mn", "1a", 0, 0, 0], ["Ag", "2g", 0, 0, 0.3327], ["Au", "1c", 0.5, 0.5, 0], ["Au", "2e", 0, 0.5, 0.5], ["Au", "2h", 0.5, 0.5, 0.332], ["Au", "4i", 0, 0.5, 0.1628]], "relaxed_in": "r²SCAN", "starting_structure": "a calculated one from the Alexandria database"}, "ground_state": {"method": "r²SCAN", "program": "dft", "energy_above_hull_meV_per_atom": 9, "magnetic_order": "antiferromagnetic"}, "notes_on_the_results": {"notes": ["In 10²¹ V/m², Vzz comes out as −0.26 (asymmetry 0.64) at Mn and +0.23 (asymmetry 0.31) at Ag. That isn't given as a value, since it changes much with the k-points.", "At Au1, a coarser mesh of k-points changes the gradient by 9%.", "At Au2, a coarser mesh of k-points changes the gradient by 13%.", "At Au3, a coarser mesh of k-points changes the gradient by 17%.", "By Löwdin's projections in the DFT code, Au1's d orbitals hold 9.74 electrons, and dxy + dx²−y² − (dxz + dyz)/2 − dz² is 0.00, with z along the axis of Vzz; Au2's d orbitals hold 9.79 electrons, and dxy + dx²−y² − (dxz + dyz)/2 − dz² is +0.01, with z along the axis of Vzz; Au4's d orbitals hold 9.76 electrons, and dxy + dx²−y² − (dxz + dyz)/2 − dz² is 0.00, with z along the axis of Vzz. These counts move charge from anions to cations, so they compare only between sites with like neighbours, and to about 0.03 electron. A positive imbalance makes Vzz more positive, but uneven p orbitals, which aren't counted, often outweigh it.", "The gradient at Au1, Au2, Au3 and Au4 is less sure than the known error says. Those of linear gold(I) were 11 to 38% too small, and those of square-planar gold(III) up to 1.9 mm/s off, most of all where the measured one is near zero.", "The gradients are those of the magnetic state, whose order, uneven filling of the orbitals or slight distortion can give a site a gradient or an asymmetry that the structure's symmetry forbids. Where it makes a site's atoms differ, the largest is given. Vzz runs from −4.29 to −4.02 at Au2 and from −5.82 to −5.62 at Au4. An NQR line leaves out the hyperfine field of that order, which would split it.", "The remaining notes are on the crystal's structure and ground state.", "In its magnetic order, a distortion strains the crystal by up to 0.3%, which is averaged out in the structure that is given."]}, "run_times": {"this_property": ["r²SCAN single point with electric field gradients (24 atoms, 480 k-points, spin-polarised): 2.6 min on 16 vCPUs (Intel Xeon).", "r²SCAN single point with electric field gradients on a coarser k-mesh as a check (24 atoms, 240 k-points, spin-polarised): 94 s on 16 vCPUs (Intel Xeon).", "r²SCAN single point (24 atoms, 240 k-points, spin-polarised): 72 s on 16 vCPUs (AMD EPYC).", "Together these used 86 vCPU-minutes."]}}